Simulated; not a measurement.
{"formula": "Ag2PdO2", "space_group": "Immm", "property": "relaxed structure and ground state", "method": {"name": "revPBE", "program": "dft", "in_general": "The crystal is relaxed with density functional theory in a plane-wave PAW code, using revPBE, a GGA functional, with spin. DFT starts from a learned potential's guess (PET-MAD or PET-OMat) where that lies near the starting structure, and from the starting structure too where the guess goes far. A few collinear magnetic orders are tried wherever a moment survives, and the relaxation keeps the starting symmetry unless such an order lowers it. All this is at 0 K, for perfectly ordered crystals, without zero-point energy, spin–orbit coupling, a Hubbard U or long-range dispersion forces."}, "structure": {"cell": {"a": 3.076, "b": 4.583, "c": 10.568}, "sites": [["Ag", "4i", 0, 0, 0.3615], ["Pd", "2a", 0, 0, 0], ["O", "4j", 0.5, 0, 0.1312]], "relaxed_in": "revPBE", "starting_structure": "a measured one from the Crystallography Open Database", "before_relaxation": {"space_group": "Immm", "cell": {"a": 3.008, "b": 4.555, "c": 9.898}, "sites": [["Ag", "4i", 0, 0, 0.3576], ["Pd", "2a", 0, 0, 0], ["O", "4j", 0.5, 0, 0.1373]]}}, "values": {"volume_Å3_per_atom": 14.9, "density_g_per_cm3": 7.89, "formation_energy_eV_per_atom": -0.114, "band_gap_eV": 0.0, "magnetic_order": "none"}, "measured": ["Measured at an unlisted temperature: a = 3.008 Å, b = 4.555 Å and c = 9.898 Å (Schreyer and Jansen, Solid State Sciences, 2001; COD 1509691). The relaxed volume is 9.8% larger. In the measured cell, the relaxed fractional coordinates put every atom within 0.06 Å of its measured place."], "notes_on_the_results": {"notes": ["Relaxed Ag₂PdO₂: space group Immm, 5 atoms in the primitive cell, 14.90 Å³ per atom, 7.89 g/cm³", "Neighbours: Ag has 4 O (2 at 2.29 and 2 at 2.88 Å, the nearest two 176° apart), 3 Ag (1 at 2.93 and 2 at 3.08 Å) and 4 Pd at 3.12 Å. Pd has 4 O at 2.07 Å, 2 Pd at 3.08 Å and 8 Ag at 3.12 Å. O has 2 Pd at 2.07 Å (96° apart) and 4 Ag (2 at 2.29 and 2 at 2.88 Å).", "The strongest bonds, judged by their lengths, form layers, but the longer bonds between those, of which the shortest is Ag–O at 2.88 Å, add up to enough for the network to count as three-dimensional. They wouldn't if all were about 0.1 Å longer, so calling it three-dimensional says little about how firmly the layers hold.", "Formation energy: −0.114 eV per atom, from fcc Ag (space group Fm-3m), fcc Pd (space group Fm-3m, ferromagnetic in revPBE, unlike the real metal) and O₂ molecules.", "Magnetism: no moments. No lower state came from starting with parallel spins.", "Band gap (revPBE): none, as the valence and conduction bands overlap, by at least 0.08 eV. The density of states at the Fermi level, averaged over about 0.1 eV, is 0.05 per eV per atom."]}, "run_times": {"this_calculation": ["revPBE single point, 4 runs (5 atoms): from 2 s (480 k-points, light settings) to 9 s (480 k-points, spin-polarised, light settings) on 4 vCPUs (AMD EPYC), summing to 19 s.", "revPBE relaxation, 3 runs (5 atoms): from 12 s (480 k-points, 4 steps) to 25 s (320 k-points, 11 steps) on 4 vCPUs (AMD EPYC), summing to 54 s.", "revPBE single point with band energies, 2 runs (5 atoms, 588 k-points): 3 s (bands at 8 k-points) and 10 s (bands at 478 k-points) on 4 vCPUs (AMD EPYC).", "revPBE single point with band energies (5 atoms, 588 k-points, bands at 1,513 k-points): 10 s on 16 vCPUs (Intel Xeon).", "Together these used 8.4 vCPU-minutes."]}}